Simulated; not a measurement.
{"formula": "Na3Sc2USe6", "space_group": "C2/m", "property": "electric field gradients and quadrupole couplings", "method": {"name": "r²SCAN", "program": "dft", "known_error": "In our tests on 74 crystals, none a known magnet or with a U, 83 quadrupole couplings lay typically 10% from the measured ones, but small ones can be far off, and in four salts with nearly degenerate d orbitals Fe's Mössbauer splittings were mostly 1.6 to 3 times too large."}, "notes": ["The gradients are for atoms at rest. Vzz is the tensor's principal value of largest size. A coupling is the size of eQVzz/h, for the isotope's tabulated quadrupole moment Q (Stone, IAEA, INDC(NDS)-0833, 2021). A site's number counts its element's sites in the structure's order.", "Spin–orbit coupling is left out, which can move the gradients at and beside U. In our tests it moved some heavy elements' by next to nothing, and Bi's in Bi₂Se₃ by over half.", "The gradients are those of the magnetic state, whose order, uneven filling of the orbitals or slight distortion can give a site a gradient or an asymmetry that the structure's symmetry forbids. Where it makes a site's atoms differ, the largest is given. An NQR line leaves out the hyperfine field of that order, which would split it.", "The remaining notes are on the crystal's structure and ground state.", "A partly filled 5f shell has several states in r²SCAN, and a calculation can end in one that is up to 0.1 eV per atom above the lowest, with another gap and another ranking of the magnetic orders.", "The ground state's moments on uranium are the spins alone, without the orbital moments that spin–orbit coupling brings. The real moments on uranium, and their order, may be quite different, or they may vanish.", "r²SCAN puts the filled 5f levels of uranium too high and the empty ones too low, so the real gap may be much wider than r²SCAN's.", "With spin–orbit coupling a gap in r²SCAN is usually too narrow, so it needn't be nearer the real one than the gap without.", "r²SCAN can choose the wrong magnetic order, or give one to a crystal that really has none."], "caution": "Some of these results are doubtful; see the notes after them.", "structure": {"cell": {"a": 6.998, "b": 12.131, "c": 7.301, "beta": 108.75}, "sites": [["Na", "2a", 0, 0, 0], ["Na", "4g", 0, 0.3365, 0], ["Sc", "4h", 0, 0.1673, 0.5], ["U", "2d", 0, 0.5, 0.5], ["Se", "4i", 0.2237, 0, 0.7256], ["Se", "8j", 0.2513, 0.3241, 0.725]], "relaxed_in": "r²SCAN", "starting_structure": "a calculated one from the Alexandria database"}, "values": {"sites": {"Na1": {"Vzz_1e21_V_per_m2": -0.53, "asymmetry": 0.02, "Vzz_axis": "towards a neighbouring Se", "isotope": "23Na", "quadrupole_coupling_size_MHz": 1.32, "highest_NQR_line_MHz": 0.662}, "Na2": {"Vzz_1e21_V_per_m2": -0.28, "asymmetry": 0.97, "Vzz_axis": "at 42° to its shortest bond (to Se)", "isotope": "23Na", "quadrupole_coupling_size_MHz": 0.713, "highest_NQR_line_MHz": 0.408}, "Sc": {"Vzz_1e21_V_per_m2": -0.1, "asymmetry": 0.53, "isotope": "45Sc", "quadrupole_coupling_size_MHz": 0.534, "highest_NQR_line_MHz": 0.111}, "U": {"Vzz_1e21_V_per_m2": null}, "Se1": {"Vzz_1e21_V_per_m2": -4.8, "asymmetry": 0.08}, "Se2": {"Vzz_1e21_V_per_m2": -4.66, "asymmetry": 0.18}}}, "ground_state": {"method": "r²SCAN", "program": "dft", "energy_above_hull_meV_per_atom": 13, "magnetic_order": "ferromagnetic"}, "notes_on_the_results": {"notes": ["In 10²¹ V/m², Vzz comes out as +4.52 (asymmetry 0.19) at U. That isn't given as a value, since the f shell may be partly filled, and this calculation can't be relied on for which of its orbitals are filled.", "Where the asymmetry is near 1, Vzz's sign and axis say little."]}, "run_times": {"this_property": ["r²SCAN single point with electric field gradients (12 atoms, 180 k-points, spin-polarised): 6.4 min on 16 vCPUs (Intel Xeon)."]}}